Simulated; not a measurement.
{"formula": "Na3P3O9·6H2O", "space_group": "P-1", "property": "effective masses", "method": {"name": "r²SCAN+rVV10 without spin–orbit coupling or phonons, as the bare bands' conductivity masses, averaged over each edge's carriers at 300 K", "program": "The DFT code and BoltzTraP2 26.3.1", "known_error": "We have no test on bands as narrow as its holes', whose masses depend strongly on the functional, and whose real carriers often hop as small polarons, while in our tests the electrons' masses of 12 semiconductors were 8% off HSE06's."}, "notes": ["A carrier's mass is the harmonic mean over directions.", "The distance to the next band is the least at one k-point, among the states within 0.1 eV of the edge.", "A density-of-states mass gives the effective density of states at 300 K, and can lie under the conductivity mass where a band isn't parabolic.", "Values are capped at 50 mₑ. A heavier mass is only rough, and the interpolation's noise can make it far too light.", "Coordinates of k are in the reciprocal axes of the conventional cell.", "The remaining notes are on the crystal's structure and ground state.", "A real form can lie above another if it is made at high pressure or temperature. DFT can also misrank two forms, as r²SCAN puts rutile above anatase, and hcp Co above bcc.", "The gap in r²SCAN+rVV10 is typically 20 to 30% too narrow, by our tests."], "structure": {"cell": {"a": 7.723, "b": 9.338, "c": 10.631, "alpha": 66.86, "beta": 73.89, "gamma": 88.47}, "sites": [["Na", "2i", 0.1171, 0.4075, 0.4246], ["Na", "2i", 0.1423, 0.5725, 0.0696], ["Na", "2i", 0.1531, 0.7588, 0.699], ["H", "2i", 0.0029, 1.0018, 0.7595], ["H", "2i", 0.0703, 0.0975, 0.514], ["H", "2i", 0.1795, 0.1137, 0.6735], ["H", "2i", 0.1922, 0.7179, 0.2827], ["H", "2i", 0.2029, 0.1514, 0.3631], ["H", "2i", 0.245, 0.909, 0.0695], ["H", "2i", 0.2434, 0.7149, 0.4163], ["H", "2i", 0.37, 0.0823, 0.209], ["H", "2i", 0.3805, 0.7874, 0.0532], ["H", "2i", 0.4187, 0.905, 0.4131], ["H", "2i", 0.5007, 0.7463, 0.4684], ["H", "2i", 0.4921, 0.8177, 0.7668], ["P", "2i", 0.2073, 0.2432, 0.008], ["P", "2i", 0.2379, 0.3883, 0.7064], ["P", "2i", 0.4686, 0.5092, 0.8193], ["O", "2i", 0.0616, 0.3285, 0.0639], ["O", "2i", 0.083, 0.1675, 0.4147], ["O", "2i", 0.0957, 0.4981, 0.7128], ["O", "2i", 0.1208, 0.0139, 0.6908], ["O", "2i", 0.1541, 0.6723, 0.3871], ["O", "2i", 0.1945, 0.2408, 0.8606], ["O", "2i", 0.2282, 0.0797, 0.1018], ["O", "2i", 0.2529, 0.7991, 0.0844], ["O", "2i", 0.2741, 0.3208, 0.5972], ["O", "2i", 0.334, 0.4659, 0.2102], ["O", "2i", 0.3494, 0.6303, 0.8429], ["O", "2i", 0.3891, 0.7966, 0.4842], ["O", "2i", 0.4015, 0.3418, 0.9565], ["O", "2i", 0.4181, 0.0915, 0.2816], ["O", "2i", 0.4284, 0.4647, 0.6971]], "relaxed_in": "r²SCAN+rVV10", "starting_structure": "a calculated one from the Materials Project"}, "values": {"electron_mass_mₑ": 0.57, "electron_masses_by_direction_mₑ": {"at 21° from [110]": 0.56, "at 18° from [1−11]": 0.57, "at 22° from [1−1−1]": 0.59}, "electron_mass_within_layers_mₑ": 0.58, "electron_density_of_states_mass_mₑ": 0.56, "effective_density_of_conduction_states_at_300_K_per_cm3": 1.1e+19, "conduction_bottom_at": "Γ", "distance_to_the_next_conduction_band_eV": 1.65, "hole_mass_mₑ": "over 50", "hole_masses_by_direction_mₑ": {"at 8° from b": 32, "at 23° from the normal to the bc plane": "over 50", "at 18° from [101]": "over 50"}, "hole_mass_within_layers_mₑ": "over 50", "hole_density_of_states_mass_mₑ": 16, "effective_density_of_valence_states_at_300_K_per_cm3": 1.7e+21, "valence_top_at": "zone-boundary point k = (0.5, 0, 0.5)", "distance_to_the_next_valence_band_eV": 0.11}, "ground_state": {"method": "r²SCAN+rVV10", "program": "dft", "energy_above_hull_meV_per_atom": 27, "magnetic_order": "none"}, "notes_on_the_results": {"notes": ["Holes, whose edge lies at the zone-boundary point k = (0.5, 0, 0.5): 31.7 mₑ at 8° from b, 99 at 23° from the normal to the bc plane and 340 at 18° from [101], with a harmonic mean of 67. Within the layers the mass runs from 95 mₑ at 15° from [10−1] to 190 at 4° from [101], with a harmonic mean of 130. Their density-of-states mass, with all bands and valleys, is 16.4 mₑ. At the edge's own wavevector, the next band lies 0.19 eV lower. Among the states within 0.1 eV of the edge, that vertical distance falls to about 0.11 eV.", "The remaining notes are on the crystal's structure and ground state.", "Another structure of this formula, one from the Materials Project in space group Pna2_1, lies 24 meV per atom below the crystal."]}, "run_times": {"this_property": ["r²SCAN+rVV10 single point with band energies, 6 runs (66 atoms, 18 k-points): from 11 s (bands at 1 k-point) to 83 s (bands at 320 k-points) on 16 vCPUs, summing to 5.1 min.", "BoltzTraP2, band interpolation and Boltzmann transport (66 atoms, 10 bands, 406 irreducible k-points): 6 s on 4 vCPUs (Intel Xeon).", "Together these used 83 vCPU-minutes."]}}